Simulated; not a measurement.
{"formula": "LiTbSe2", "space_group": "R-3m", "property": "point defect", "of": {"defect": "Mg on Li's site"}, "method": {"name": "r²SCAN supercell at one k-point, searched from several starting structures in PBEsol, corrected for its size, and set against HSE06's band edges", "program": "VASP 6.6.1, with our DFT code for the band edges and the permittivity, and pydefect 0.10.1 for the correction"}, "notes": ["Charges from +1 to −1 were calculated, in a supercell of 48 atoms whose images lie 10.7 Å apart. There, at one mean-value k-point, away from Γ, VASP relaxed ten defect structures with PBEsol, and then, with r²SCAN, the best at each charge that the defect held. A relaxation stops, often at its first step in the second functional, once it is predicted to gain under 4 meV more in the first or 8 meV in the second, and that gain is counted. One that runs out of steps may have up to 50 meV left. The size correction (after Kumagai and Oba) uses a static permittivity of 17 to 21 by axis.", "Aligned by the mean electrostatic potential, HSE06's valence-band top lies 0.28 eV below r²SCAN's, and its conduction-band bottom 0.09 eV above r²SCAN's, whose gap is 1.94 eV with the supercell's settings. The 4f electrons of Tb are held in the core, so any band edge, level or trapping that they would bring is left out. Unless it is said below, a deep level stays put while those edges move, so its depth changes by that edge's shift.", "Only the nearest neighbours are listed, so longer bonds may be left out.", "The remaining notes are on the crystal's structure and ground state.", "Tb is calculated as trivalent, with its 4f electrons held in the core, so their moment and levels are left out. Its PAW file is pslibrary's, regenerated with an added f projector that was set by agreement with VASP.", "The gap in r²SCAN is typically 20 to 30% too narrow, by our tests."], "caution": "Some of these results are doubtful; see the notes after them.", "structure": {"cell": {"a": 4.074, "c": 19.484}, "sites": [["Li", "3a", 0, 0, 0], ["Tb", "3b", 0, 0, 0.5], ["Se", "6c", 0, 0, 0.2507]], "relaxed_in": "r²SCAN", "starting_structure": "a calculated one from the Materials Project"}, "values": {"host_band_gap_eV": 2.31, "stable_charges": [1, 0], "further_charges_may_be_stable": true, "transition_levels": [{"charges": "+1/0", "above_valence_band_eV": 2.29, "below_conduction_band_eV": 0.02, "kind": "shallow donor"}], "formation_energy_with_fermi_level_at_valence_band_top_eV": {"+1": -2.03, "0": 0.26}, "formation_energy_with_fermi_level_in_mid_gap_eV": -0.88, "growth_for_these_energies": {"favours_the_defect": "most", "chemical_potentials_from_elements_at_0_K_eV": {"Mg": 0.0, "Li": -0.7}, "in_equilibrium_with": ["solid MgSe from the Materials Project", "solid Li₃Tb₅Se₈ from Alexandria"]}}, "ground_state": {"method": "r²SCAN", "program": "our DFT code", "energy_above_hull_meV_per_atom": 0, "magnetic_order_without_4f_moments": "none"}, "notes_on_the_results": {"notes": ["The level (+1/0) is shallow: no deeper state of its electron was found by a search that began in PBEsol, and a hydrogen-like model with a calculated band mass of 0.43 free-electron masses binds it by roughly 0.016 eV.", "At a charge of +1, it has 6 Se at 2.80 Å, where Li had 6 Se at 2.85 Å.", "At a charge of −1 the extra electrons spread widely from each of the search's usual starting structures that settled in PBEsol, whose conduction band lies too low. So four distorted starting structures were relaxed again at a k-point where that band lies 0.28 eV higher. None gave a settled structure with those electrons localised in the gap. A DX centre isn't ruled out.", "With the Fermi level less than 2.03 eV above the valence-band top its energy is below zero, so it would form until it had pushed the Fermi level back.", "The remaining notes are on the crystal's structure and ground state.", "Learned potentials relaxed some other structures of this formula and put them higher, and DFT didn't calculate them, so one may still be lower."], "on_the_method": {"known_error": "Twenty donors' levels were 0.15 eV from measured ones on average, but the seven deeper than 0.1 eV were 0.4 off and the worst 1.4; formation energies were 0.5 eV off for Schottky and Frenkel pairs, nearly all in halides, and a like calculation of neutral oxygen vacancies was 0.8 eV off."}}, "run_times": {"this_property": ["Our DFT code, r²SCAN single point (4 atoms, 108 k-points): 7 s on 4 vCPUs (AMD EPYC).", "Our DFT code, HSE06 single point with band energies (4 atoms, 108 k-points, bands at 1 k-point): 25 s on 16 vCPUs (AMD EPYC).", "Our DFT code, r²SCAN single point with band energies (4 atoms, 196 k-points, bands at 4 k-points): 8 s on 4 vCPUs (AMD EPYC).", "Our DFT code, r²SCAN DFPT Γ-point phonons, permittivity and Born charges with their ground state (4 atoms, 108 k-points, 864-point k-mesh for the field's response in a reduced basis, 1,176-point k-mesh for the sum of the electric susceptibility): 3.1 min on 4 vCPUs (Intel Xeon 6975P-C).", "Our DFT code, r²SCAN DFPT Γ-point phonons with their ground state (4 atoms, 392 k-points): 1.7 min on 4 vCPUs (Intel Xeon 6975P-C).", "pydefect, finite-size charge corrections, 9 runs: 2 s each on 4 vCPUs (Intel Xeon), summing to 18 s.", "Its runs, timed or not, include those on the perfect crystal, and any on an element, but not those behind its hull of competing phases."]}}